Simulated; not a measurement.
{"what": "Decomposition of ZnBr2 in the gas", "formula": "ZnBr2", "about": "The first step by which one uncharged molecule falls into two, in the gas, which competes with atomic layer deposition. Routes of several steps, chains of radicals, reactions between molecules and those on surfaces weren't searched, and any of them can be far faster. The molecule is a precursor, a co-reactant or a possible by-product of a cycle that deposits a conductor, and may never have been made. Formulas show which atoms are joined, and no multiple bonds.", "method": {"program": "Our DFT code, in Gaussian basis sets, with all electrons and scalar relativity (X2C), but for the values that are marked as in plane waves.", "search": "The learned potential OrbMol-v2 searched each species' shapes, conformers and spins. It also ranked the breaking of every bond outside a ring, and the usual eliminations, in which an atom or group moves through a ring of up to six to another that then leaves. It sought the saddles of up to six with low products. DFT followed the loss of each ligand from a metal, and what the potential found likeliest of the rest. Retro-ene steps, those that break two bonds of a ring, and most within one alkyl group weren't searched.", "structures": "The lowest few forms of each low spin, and the saddles, were relaxed in PBE0-D3(BJ), which also gave the harmonic vibrations. That used x2c-TZVPPall on C and H, and the energies' basis on other atoms.", "energies": "Single points on those structures, each with a search for lower electronic states, in x2c-TZVPPall (quadruple zeta from K on) with added diffuse functions, and with no counterpoise correction. Open shells are unrestricted, and so is a singlet where that lowers it. Each species has the spin that is lowest in ωB97M-V, which is the main method, and a saddle has the molecule's. ωB97M(2) is a double hybrid, which can fail badly for a partly filled d shell.", "CCSD(T)": "On restricted Hartree–Fock orbitals, in x2c-TZVPPall, plus MP2's change on going to x2c-QZVPPall with added diffuse functions. Hf to Hg instead have cc-pwCVTZ-PP and cc-pwCVQZ-PP, with core potentials. The valence is correlated, with any shells just under it. It isn't extrapolated to a complete basis.", "ωB97M-V in PySCF": "A repeat in a second code, PySCF, on the same structures, in def2-TZVPPD, which has core potentials beyond Kr and otherwise no relativity.", "plane_waves": "Four functionals that are used on metals' surfaces are shown for comparison, and enter no rate. They are PAW single points on the same structures and spins, with 10 Å or more between periodic images, and cutoffs centred on 510 or 570 eV. RPBE has no dispersion, and optB88-vdW is close kin to rev-vdW-DF2, so their agreement shows little.", "thermal_terms": "An ideal gas of rigid rotors with unscaled harmonic vibrations, in one conformer. The entropy of modes under about 100 cm⁻¹ is damped by Grimme's formula. All the methods share these terms, and the spin–orbit shift.", "charges_and_bond_orders": "Intrinsic charges come from our DFT code's own form of intrinsic atomic orbitals, and bond orders are Wiberg–Mayer indices in similar orbitals.", "rates": "A channel with a saddle has transition-state theory's rate, with no tunnelling. One without is a rough ceiling, as no path was calculated: the equilibrium constant, times the rate at which its products would rejoin at every collision of hard spheres 5 Å across. That ceiling and kT/h cap every channel. A barrier to rejoining, a change of spin or the need to line up can make the real rate lower by powers of ten. Each is then slowed to 100 Pa of N2 by Lindemann and Hinshelwood's formula, with strong collisions and harmonic states. They're forward rates alone, and an error of 10 kJ/mol changes one 8-fold at 300 °C. The shared entropies' error can be tenfold too, and isn't in the spread."}, "check_against_measurements": "On 36 measured main-group bond enthalpies (nearly all to H, halogens or alkyls, and none of them to Ga or In), ωB97M-V is off by a mean of 10 kJ/mol (3.1%), and passes the marks that were set beforehand. Against 5 measured rates of silanes' and aluminium alkyls' eliminations at high pressure, the rates were off by a mean factor of 18.1 in ωB97M-V, 19.8 in PBE0-D3(BJ) and 86.0 in r²SCAN-D4. As free-energy barriers, in ωB97M-V, 8 differences between them of over 0.2 eV (0.68 on average) were 29% off, and 100% had the right sign. So ωB97M-V missed our pass mark (tenfold, with differences under 50% off and 85% right in sign). No transition metal's rate was checked, nor the slowing at low pressure.", "searched": {"starts_of_the_molecule": 8, "channels_ranked_by_the_learned_potential": 2, "saddles_sought": 0, "saddles_that_it_found": 0}, "channels": [{"reaction": "ZnBr2 → ZnBr + Br", "how": "a ligand leaves the metal", "products_less_the_molecule": {"enthalpy_at_298_K_kJ_per_mol": {"ωB97M-V": 365.8, "PBE0-D3(BJ)": 366.6, "r²SCAN-D4": 371.0, "ωB97M(2)": 376.5, "CCSD(T)": 381.4, "ωB97M-V in PySCF": 367.1}, "agreement": "They agree on its sign, and span 16 kJ/mol, or 4% of ωB97M-V's.", "the_same_in_plane_waves": {"rev-vdW-DF2": 355.6, "r²SCAN+rVV10": 372.9, "optB88-vdW": 351.7, "RPBE": 336.7}, "spin–orbit_shift_within_those_kJ_per_mol (only degenerate radicals' and atoms' first-order lowering)": -15.4, "PBE0-D3(BJ)_entropy_at_298_K_and_1_bar_J_per_mol_K": 136}, "ceiling_on_the_forward_rate_at_300_°C": {"log10_per_s_in_100_Pa_of_N2": {"ωB97M-V": -21.9, "PBE0-D3(BJ)": -22.0, "r²SCAN-D4": -22.3, "ωB97M(2)": -22.8, "CCSD(T)": -23.3}, "in_ωB97M-V": {"at_high_pressure": {"log10_per_s": -16.4, "Arrhenius_energy_kJ_per_mol": 366, "log10_of_the_prefactor_per_s": 17.0}, "log10_of_the_share_of_10_Pa_of_this_reactant_that_this_step_alone_would_split_at_equilibrium": -11.0}}}], "these_channels_together": {"conditions": "10 Pa of the vapour in 100 Pa of N2. In ωB97M-V at 300 °C the fastest is ZnBr2 → ZnBr + Br, which has only a ceiling. It's for single molecules, with no oligomer counted.", "fastest_of_them_at_300_°C": "the same in every method", "log10_of_the_ceiling_on_the_forward_rate_per_s": {"100 °C": {"ωB97M-V": -39.3, "PBE0-D3(BJ)": -39.4, "r²SCAN-D4": -39.9, "ωB97M(2)": -40.7, "CCSD(T)": -41.4}, "200 °C": {"ωB97M-V": -28.7, "PBE0-D3(BJ)": -28.8, "r²SCAN-D4": -29.2, "ωB97M(2)": -29.8, "CCSD(T)": -30.4}, "300 °C": {"ωB97M-V": -21.9, "PBE0-D3(BJ)": -22.0, "r²SCAN-D4": -22.3, "ωB97M(2)": -22.8, "CCSD(T)": -23.3}, "400 °C": {"ωB97M-V": -17.1, "PBE0-D3(BJ)": -17.2, "r²SCAN-D4": -17.5, "ωB97M(2)": -17.9, "CCSD(T)": -18.3}}, "spread_across_methods_in_powers_of_ten": {"100 °C": 2.1, "200 °C": 1.7, "300 °C": 1.4, "400 °C": 1.2}, "°C_at_which_the_ceiling_on_the_forward_rate_reaches_0.01_per_s": {"ωB97M-V": "over 800", "PBE0-D3(BJ)": "over 800", "r²SCAN-D4": "over 800", "ωB97M(2)": "over 800", "CCSD(T)": "over 800"}, "°C_at_which_ZnBr2 → ZnBr + Br_alone_would_split_1%_of_10_Pa_of_its_reactant_at_equilibrium": {"ωB97M-V": "over 800", "PBE0-D3(BJ)": "over 800", "r²SCAN-D4": "over 800", "ωB97M(2)": "over 800", "CCSD(T)": "over 800"}}, "species": [{"species": "ZnBr2", "spin_in_ωB97M-V": "singlet", "in_PBE0-D3(BJ)": {"ligands": [{"ligand": "Br", "count": 2, "distances_Å": {"Zn–Br": [2.203]}, "summed_bond_order": 0.55, "intrinsic_charge_e": -0.63}], "centre's_charge_e": {"intrinsic": 1.27, "Bader": 0.97}, "dipole_moment_D": 0.0, "highest_filled_level_eV": -8.56, "orbital_gap_eV": 6.74, "zero_point_energy_kJ_per_mol": 4.8, "entropy_at_298_K_J_per_mol_K": 295, "atoms_Å": "Zn 0.000 0.000 0.000; Br 1.608 0.825 1.260; Br -1.607 -0.825 -1.261"}}, {"species": "ZnBr", "spin_in_ωB97M-V": "doublet", "in_PBE0-D3(BJ)": {"ligands": [{"ligand": "Br", "count": 1, "distances_Å": {"Zn–Br": [2.284]}, "summed_bond_order": 0.55, "intrinsic_charge_e": -0.72}], "centre's_charge_e": {"intrinsic": 0.72, "Bader": 0.52}, "atoms_Å": "Zn 0.000 0.000 0.000; Br -0.352 1.442 1.736"}}, {"species": "Br", "spin_in_ωB97M-V": "doublet"}], "relaxed_again_in_plane_waves": {"method": "From the same search, relaxed in rev-vdW-DF2 with the spin held, and with vibrations by finite differences. Its entropy is harmonic, at 1 bar, with softer modes raised to 50 cm⁻¹.", "species": [{"species": "ZnBr2", "in_rev-vdW-DF2": {"spin": "singlet", "entropy_at_298_K_J_per_mol_K": 300, "wavenumbers_cm⁻¹_(imaginary_as_negative)": "80 80 214 394"}}]}, "run_times": ["search over shapes, conformers and spins, with the learned potential OrbMol-v2, 2 runs (2 to 3 atoms): 9 to 14 s each on 4 vCPUs (AMD EPYC, Intel Xeon).", "rev-vdW-DF2 relaxations and vibrations in plane waves, in our DFT code (3 atoms): 303 s on 8 vCPUs (AMD EPYC).", "single points in four functionals in plane waves, in our DFT code, 4 runs (1 to 3 atoms): 76 to 257 s each on 8 vCPUs (AMD EPYC).", "PBE0-D3(BJ) relaxations and vibrations, in our DFT code, 3 runs (1 to 3 atoms): 6 to 119 s each on 4 vCPUs (AMD EPYC).", "single points in four functionals, with PBE0's charges and bond orders, in our DFT code, 3 runs (1 to 3 atoms): 5 to 33 s each on 4 vCPUs (AMD EPYC).", "survey of the ways to fall apart, with the learned potential OrbMol-v2 (3 atoms): 17 s on 4 vCPUs (AMD EPYC).", "CCSD(T) in a triple-zeta basis, and MP2 in a quadruple-zeta one, in our DFT code (3 atoms): 8 s on 8 vCPUs (AMD EPYC).", "CCSD(T) in a triple-zeta basis, and MP2 in a quadruple-zeta one, in our DFT code, 2 runs (1 to 2 atoms): 4 to 17 s each on 4 vCPUs (AMD EPYC)."]}